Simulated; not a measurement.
{"formula": "C10H10N4O", "space_group": "P-1", "property": "relaxed structure and formation energy", "method": {"name": "r²SCAN+rVV10", "program": "dft", "known_error": "On molecular and organic crystals with hydrogen in our tests, none with a Hubbard U, it put 14 formation energies 0.1 eV per atom below their measured enthalpies, and made volumes 5% too small, on average. Its competing phases and elements may have used any of our builds. Put on one zero, their energies agreed within 0.13 meV per atom in nine of ten, but about one magnetic run in fifty ended in another state."}, "notes": ["The hull is built from a list of measured and predicted phases of these elements, in the same method. Most of those were relaxed by a learned potential and then loosely by DFT, which in a few left the potential's cell as it was.", "The formation energy leaves out zero-point energy, which matters with so much hydrogen.", "The cohesive energy is relative to free atoms, and not to free molecules.", "An organic compound can lie far above the hull and still keep, since its bonds change only over high barriers.", "The groups are judged by their atoms' distances, and leave out bonds to metals.", "A label such as C1 counts that element's sites, in the structure's order.", "The formation energy is relative to graphite, H₂ molecules, O₂ molecules and N₂ molecules.", "Our list of phases has no other structure of this formula, so none was compared.", "In a crystal of molecules, the gap in r²SCAN+rVV10 was typically 35 to 45% narrower than by G₀W₀ in our tests."], "structure": {"cell": {"a": 6.979, "b": 7.68, "c": 9.109, "alpha": 109.13, "beta": 104.21, "gamma": 94.38}, "sites": [["C", "2i", 0.004, 0.2915, 0.1808], ["C", "2i", 0.0356, 0.0702, 0.3188], ["C", "2i", 0.0439, 0.8865, 0.8193], ["C", "2i", 0.1294, 0.4307, 0.3221], ["C", "2i", 0.1602, 0.2049, 0.4591], ["C", "2i", 0.182, 0.6176, 0.3279], ["C", "2i", 0.2053, 0.3866, 0.4621], ["C", "2i", 0.3258, 0.5385, 0.6013], ["C", "2i", 0.469, 0.9675, 0.2227], ["C", "2i", 0.4714, 0.8307, 0.7383], ["H", "2i", 0.0023, 0.0716, 0.6865], ["H", "2i", 0.0531, 0.6724, 0.9254], ["H", "2i", 0.1257, 0.6495, 0.2192], ["H", "2i", 0.1424, 0.9957, 0.9265], ["H", "2i", 0.2232, 0.1718, 0.5659], ["H", "2i", 0.3071, 0.4197, 0.8672], ["H", "2i", 0.3125, 0.3187, 0.9905], ["H", "2i", 0.3532, 0.9078, 0.107], ["H", "2i", 0.416, 0.9424, 0.3183], ["H", "2i", 0.403, 0.1044, 0.7888], ["O", "2i", 0.2216, 0.3543, 0.9097], ["N", "2i", 0.2898, 0.7568, 0.455], ["N", "2i", 0.3562, 0.7116, 0.5889], ["N", "2i", 0.4176, 0.5509, 0.7501], ["N", "2i", 0.4911, 0.2657, 0.1651]], "relaxed_in": "r²SCAN+rVV10", "before_relaxation": {"source": "a measured one from the Crystallography Open Database", "space_group": "P-1", "cell": {"a": 7.301, "b": 7.925, "c": 9.275, "alpha": 109.66, "beta": 104.91, "gamma": 95.83}, "sites": [["C", "2i", 0.0007, 0.2882, 0.1849], ["C", "2i", 0.0318, 0.0793, 0.3214], ["C", "2i", 0.0466, 0.8835, 0.8153], ["C", "2i", 0.1264, 0.4284, 0.3236], ["C", "2i", 0.1566, 0.2134, 0.4588], ["C", "2i", 0.1782, 0.6121, 0.3302], ["C", "2i", 0.203, 0.3904, 0.4618], ["C", "2i", 0.3259, 0.5425, 0.6], ["C", "2i", 0.4623, 0.9725, 0.2252], ["C", "2i", 0.4742, 0.8301, 0.7358], ["H", "2i", 0.006, 0.043, 0.685], ["H", "2i", 0.057, 0.683, 0.913], ["H", "2i", 0.128, 0.64, 0.235], ["H", "2i", 0.136, 0.978, 0.909], ["H", "2i", 0.217, 0.195, 0.553], ["H", "2i", 0.302, 0.429, 0.875], ["H", "2i", 0.303, 0.338, 0.982], ["H", "2i", 0.3699, 0.9175, 0.1193], ["H", "2i", 0.4034, 0.9564, 0.3024], ["H", "2i", 0.4278, 0.0847, 0.7713], ["O", "2i", 0.2275, 0.3638, 0.9123], ["N", "2i", 0.2873, 0.7511, 0.4535], ["N", "2i", 0.358, 0.7098, 0.5881], ["N", "2i", 0.418, 0.5587, 0.7471], ["N", "2i", 0.4884, 0.2599, 0.1684]]}}, "values": {"formation_energy_eV_per_atom": -0.079, "energy_above_hull_meV_per_atom": 221, "cohesive_energy_eV_per_atom": 4.98, "band_gap_eV": 3.06, "gap_is_direct": true, "least_direct_gap_eV": 3.06, "density_g_per_cm3": 1.52, "volume_Å3_per_atom": 8.81, "magnetic_order": "none", "covalent_groups_of_non_metals_per_formula_unit": {"C10H8N4": 1, "H2O": 1}, "dimensions_of_bonding": 0, "is_polar": false, "nearest_neighbours_Å": {"H–O": 0.97, "C–H": 1.08, "C–N": 1.3, "N–N": 1.36, "C–C": 1.38}, "neighbours": {"C1, C2, C3 and C5": "1 H at 1.08 Å and 2 C at 1.38 to 1.40 Å (C–C–C 119 to 121°)", "C4 and C7": "3 C at 1.40 to 1.43 Å", "C6": "1 H at 1.08 Å, 1 N at 1.30 Å and 1 C at 1.43 Å (N–C–C 126°)", "C8 and C10": "2 N at 1.32 to 1.38 Å and 1 C at 1.43 to 1.47 Å", "C9": "3 H at 1.09 Å and 1 C at 1.47 Å", "H1, H2, H3, H4, H5, H8, H9 and H10": "1 C at 1.08 to 1.09 Å", "H6 and H7": "1 O at 0.97 to 0.98 Å, facing 1 N at 1.93 to 1.94 Å (O–H···N 167 to 175°)", "O": "2 H at 0.97 and 0.98 Å (106° apart)", "N1, N3 and N4": "1 C at 1.30 to 1.32 Å and 1 N at 1.36 to 1.38 Å (C–N–N 107 to 114°)", "N2": "1 N at 1.36 Å and 2 C at 1.37 and 1.38 Å"}, "lowest_mixture_of_other_formulas": [{"formula": "C", "share_of_atoms": 0.36}, {"formula": "NH3", "space_group": "P2_13", "share_of_atoms": 0.32, "formation_energy_eV_per_atom": -0.365, "structure_is_from": "the Materials Project"}, {"formula": "NH4CH2O2N", "space_group": "Ibam", "share_of_atoms": 0.22, "formation_energy_eV_per_atom": -0.731, "structure_is_from": "the Materials Project"}, {"formula": "C3H6N6", "space_group": "P2_1/c", "share_of_atoms": 0.1, "formation_energy_eV_per_atom": -0.23}], "energy_above_that_mixture_meV_per_atom": 221}, "measured": ["Measured at 295 K: a = 7.301 Å, b = 7.925 Å, c = 9.275 Å, α = 109.66°, β = 104.91° and γ = 95.83° (Dutkiewicz et al., Acta Crystallographica E, 2009; COD 2223926). The relaxed volume is 7.8% smaller. In the measured cell, the relaxed fractional coordinates put every atom but H within 0.08 Å of its measured place, and every H within 0.30 Å. A measured place of H is often rough, above all where it was found with X-rays, which hardly see H and put it too near the atom that it is bonded to."], "notes_on_the_results": {"notes": ["DFT reaches this structure both by itself and after a learned potential has taken the relaxation's first steps. No distortion of lower symmetry was looked for, except any that an order of spins or orbitals brings, so the crystal may be unstable against one.", "Its volume ends 8% smaller than in the measured structure from which it began. The calculation leaves out thermal and zero-point expansion.", "The strongest bonds, judged by their lengths, form separate C₁₀H₈N₄ and H₂O groups, and the shortest contact between those is H–N at 1.93 Å. Between atoms other than H it is O–N at 2.89 Å.", "No moments survive from a start with parallel spins.", "The band gap is direct, at the zone-boundary point k = (0.5, 0, −0.5). The conduction bands are as low at the zone-boundary point k = (0.5, 0, 0), to within 0.01 eV. Here k is in the reciprocal axes of the conventional cell."]}, "run_times": {"relaxation_and_ground_state": ["The learned potential PET-MAD, first guess at the structure, which DFT may not use (50 atoms): 42 s on 4 vCPUs (Intel Xeon).", "r²SCAN+rVV10 single point, 2 runs (50 atoms, 36 k-points, spin-polarised): 16 to 23 s each on 16 vCPUs (Intel Xeon).", "r²SCAN+rVV10 relaxation, 5 runs (50 atoms): from 7 s (36 k-points, 2 steps) to 55 s (18 k-points, 9 steps) on 16 vCPUs, summing to 2.4 min.", "r²SCAN+rVV10 single point with band energies, 3 runs (50 atoms, 36 k-points): from 11 s (bands at 46 k-points) to 27 s (bands at 94 k-points) on 16 vCPUs, summing to 49 s.", "Together these used 65 vCPU-minutes."]}}